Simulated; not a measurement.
{"formula": "YbCd", "space_group": "Pm-3m", "property": "surface energy and work function", "of": {"face": "(1 1 1)", "termination": "half a plane of Cd, with Yb at 1.08 Å beneath it as cut"}, "method": {"name": "r²SCAN on a slab", "program": "dft", "known_error": "In our r²SCAN tests, work functions were 0.2 eV too low on average and up to 0.7 (37 faces of 16 crystals), and five elements' mean surface energies within 21% of measurement; compounds' are untested."}, "notes": ["The surface stress is rough: in our test on one face of a metal, it went from 0.8 to 1.9 N/m with the mesh and the thickness.", "The cut leaves half of one plane on each side, and a face that ends in a whole plane can have very different values.", "The cut breaks 24.7 Yb–Cd (3.24 Å), 12.4 Cd–Cd (3.74 Å) and 12.4 Yb–Yb (3.74 Å) bonds per nm², for the two new faces together.", "The slab is bare and stoichiometric. A learned potential (PET-OMat) chose its cut and starting positions, from which r²SCAN relaxed it. A reconstruction may have been missed, and no other thickness was tried.", "The values leave out spin–orbit coupling.", "The remaining notes are on the crystal's structure and ground state.", "r²SCAN binds trivalent Yb too weakly, by about 0.6 eV for each Yb atom beyond its usual error, and divalent YbCl₂ by 0.4, in our tests against measurement. It also puts Yb's filled 4f levels too high, which narrows the gap of a compound of divalent Yb or closes it."], "caution": "The crystal's structure or ground state is in some doubt; see the notes after the results.", "values": {"surface_energy_J_per_m2": 0.93, "work_function_eV": 3.0, "tensile_surface_stress_averaged_over_directions_N_per_m": 0.5, "outer_atoms_move_out_from_slab_middle_A": {"Cd": -0.31}}, "structure": {"cell": {"a": 3.743}, "sites": [["Yb", "1a", 0, 0, 0], ["Cd", "1b", 0.5, 0.5, 0.5]], "relaxed_in": "r²SCAN", "starting_structure": "a calculated one from the Materials Project", "slab": {"atoms": 28, "thickness_A": 15.1, "surface_cell": {"a": 5.29, "b": 9.17, "gamma": 90.0}}}, "ground_state": {"method": "r²SCAN", "program": "dft", "energy_above_hull_meV_per_atom": 0, "magnetic_order": "none"}, "notes_on_the_results": {"notes": ["Another cut of this face gives 0.93 J/m², as the mean of its two sides.", "The remaining notes are on the crystal's structure and ground state.", "Spin–orbit coupling takes the ground state's density of states at the Fermi level from 1.05 to 2.10 per eV per atom. So large a change may come from a sharp peak, and is then unreliable."]}, "run_times": {"this_property": ["The learned potential PET-OMat, first guess at the structure, which DFT may not use (2 atoms): 9 s on 4 vCPUs (AMD EPYC).", "The learned potential PET-OMat, screening and relaxations of candidate slabs, 3 runs (at most 112 atoms): from 15 s (1 face) to 46 s (8 faces) on 16 vCPUs, summing to 79 s.", "r²SCAN relaxation in a fixed cell, 4 runs (cell with vacuum): from 17 s (12 atoms, 70 k-points, 4 steps) to 59 s (28 atoms, 28 k-points, 5 steps) on 16 vCPUs (AMD EPYC), summing to 1.9 min.", "r²SCAN relaxation in a fixed cell (8 atoms, 100 k-points, cell with vacuum, 4 steps): 38 s on 4 vCPUs (AMD EPYC).", "r²SCAN single point, 3 runs (cell with vacuum): from 21 s (12 atoms, 165 k-points) to 63 s (28 atoms, 66 k-points) on 16 vCPUs (AMD EPYC), summing to 1.8 min.", "r²SCAN single point, 7 runs: from 12 s (2 atoms, 4,050 k-points) to 78 s (4 atoms, 1,980 k-points) on 4 vCPUs (AMD EPYC), summing to 4.9 min.", "Together these used 1.7 vCPU-hours.", "These runs were for 5 cuts of its faces together."]}}